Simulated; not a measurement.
{"formula": "Ti5P2Te4", "space_group": "R-3m", "property": "relaxed structure and formation energy", "method": {"name": "r²SCAN+rVV10", "program": "dft", "known_error": "On layered crystals in our tests, it missed measured formation enthalpies by 0.08 eV per atom and volumes by 1.9% on average. Its competing phases and elements may have used any of our builds. Put on one zero, their energies agreed within 0.13 meV per atom in nine of ten, but about one magnetic run in fifty ended in another state."}, "notes": ["A learned potential took the relaxation's first steps, and DFT finished it. No distortion of lower symmetry was looked for, except any that an order of spins or orbitals brings, so the crystal may be unstable against one.", "The values with spin–orbit coupling rest on a further run, with no atom moved. All the others leave it out.", "The hull is built from a list of measured and predicted phases of these elements, in the same method. Most of those were relaxed by a learned potential and then loosely by DFT, which in a few left the potential's cell as it was.", "In our tests the cohesive energies of 22 transition metals missed by 0.4 eV per atom on average, and a compound carries its elements' errors in proportion.", "The states at the Fermi level are averaged over about 0.1 eV.", "A label such as Ti1 counts that element's sites, in the structure's order.", "Our list of phases has no other structure of this formula, so none was compared."], "structure": {"cell": {"a": 3.65, "c": 58.514}, "sites": [["Ti", "3a", 0, 0, 0], ["Ti", "6c", 0, 0, 0.0631], ["Ti", "6c", 0, 0, 0.4399], ["P", "6c", 0, 0, 0.249], ["Te", "6c", 0, 0, 0.1375], ["Te", "6c", 0, 0, 0.3637]], "relaxed_in": "r²SCAN+rVV10", "before_relaxation": {"source": "a guess, made by putting other elements into another crystal's structure, and relaxing or resizing it with learned potentials", "space_group": "R-3m", "cell": {"a": 3.679, "c": 59.322}, "sites": [["Ti", "3a", 0, 0, 0], ["Ti", "6c", 0, 0, 0.0626], ["Ti", "6c", 0, 0, 0.439], ["P", "6c", 0, 0, 0.2499], ["Te", "6c", 0, 0, 0.136], ["Te", "6c", 0, 0, 0.3635]]}}, "values": {"formation_energy_eV_per_atom": -1.021, "energy_above_hull_meV_per_atom": 29, "cohesive_energy_eV_per_atom": 4.81, "band_gap_eV": 0.0, "states_at_fermi_level_per_eV_per_atom": 0.34, "unenhanced_sommerfeld_coefficient_mJ_per_K2_per_mol_of_atoms": 0.81, "density_g_per_cm3": 5.99, "volume_Å3_per_atom": 20.46, "magnetic_order": "none", "formation_energy_with_spin_orbit_eV_per_atom": -1.017, "band_gap_with_spin_orbit_eV": 0.0, "states_at_fermi_level_with_spin_orbit_per_eV_per_atom": 0.35, "dimensions_of_bonding": 2, "is_polar": false, "nearest_neighbours_Å": {"Ti–P": 2.45, "Ti–Te": 2.76}, "neighbours": {"Ti1": "6 Te at 2.76 Å [TiTe₆ octahedron, angles 83 to 97°]", "Ti2": "3 P at 2.45 Å, 3 Te at 2.85 Å and 3 Ti at 3.30 Å [TiP₃Te₃ octahedron, angles 80 to 96°]", "Ti3": "3 P at 2.48 Å, 3 Te at 2.78 Å and 3 Ti at 3.30 Å [TiP₃Te₃ octahedron, angles 82 to 95°]", "P": "6 Ti (3 at 2.45 and 3 at 2.48 Å)", "Te1": "3 Ti at 2.78 Å", "Te2": "6 Ti (3 at 2.76 and 3 at 2.85 Å)"}, "lowest_mixture_of_other_formulas": [{"formula": "Ti5Te8", "space_group": "C2/m", "share_of_atoms": 0.394, "formation_energy_eV_per_atom": -0.867, "structure_is_from": "the Materials Project"}, {"formula": "Ti3P2", "space_group": "Pnma", "share_of_atoms": 0.303, "formation_energy_eV_per_atom": -1.294, "structure_is_by_analogy": true}, {"formula": "Ti2PTe2", "space_group": "R-3m", "share_of_atoms": 0.303, "formation_energy_eV_per_atom": -1.043, "structure_is_from": "the Materials Project"}], "energy_above_that_mixture_meV_per_atom": 29}, "notes_on_the_results": {"notes": ["Through its 6 Te, Ti1 shares faces with 2 Ti, edges with 6 Ti, and corners with 12 Ti (Ti–Te–Ti 136°). Through its 3 P and 3 Te, Ti2 shares a face with 1 Ti, edges with 9 Ti, and corners with 9 Ti (Ti–P/Te–Ti 136 to 179°). Through its 3 P and 3 Te, Ti3 shares edges with 9 Ti, and corners with 3 Ti (Ti–P–Ti 179°).", "The strongest bonds, judged by their lengths, form layers, and the shortest contact between those is Te–Te at 4.01 Å.", "The formation energy is relative to ω-Ti (lower in r²SCAN+rVV10 than its usual form), black P (measured enthalpies usually start from red P or else from white P, which lies higher) and trigonal Te.", "The relaxed crystal is itself among the listed phases, one built by analogy with a form of Zr₅P₂Te₄.", "No lower state came from starting with parallel or opposed spins."]}, "run_times": {"relaxation_and_ground_state": ["The learned potential PET-MAD, first guess at the structure, which DFT may not use (11 atoms): 14 s on 4 vCPUs (AMD EPYC).", "r²SCAN+rVV10 single point, 3 runs (11 atoms): from 10 s (196 k-points, light settings) to 12 s (200 k-points, light settings) on 4 vCPUs (AMD EPYC), summing to 34 s.", "r²SCAN+rVV10 single point, 7 runs (spin-polarised, light settings): from 7 s (11 atoms, 196 k-points) to 41 s (22 atoms, 98 k-points) on 16 vCPUs (AMD EPYC), summing to 2.0 min.", "r²SCAN+rVV10 relaxation, 2 runs (11 atoms): 12 s (392 k-points, 3 steps) and 15 s (200 k-points, 6 steps) on 16 vCPUs (AMD EPYC).", "r²SCAN+rVV10 single point with band energies (11 atoms, 256 k-points, bands at 148 k-points): 15 s on 16 vCPUs (AMD EPYC).", "r²SCAN+rVV10 single point with density of states (11 atoms, 100 k-points, 800-point k-mesh for the density of states): 9 s on 16 vCPUs (AMD EPYC).", "r²SCAN+rVV10+SOC single point with density of states (11 atoms, 100 k-points, 800-point k-mesh for the density of states): 21 s on 16 vCPUs (AMD EPYC).", "Together these used 55 vCPU-minutes."]}}